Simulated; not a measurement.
{"material": "rutile TiO₂ with 1 Mg for Ti and 1 interstitial Mg in 8 formula units, in the lowest arrangement found, stress-free", "wanted": "its permittivity, soft modes and gap, as a capacitor's dielectric", "series": ["rutile TiO₂ with 1 Mg for Ti in 8 formula units, made neutral, in the lowest arrangement found, stress-free: what makes it neutral changes", "rutile TiO₂ with n times 1 Mg for Ti and 1 interstitial Mg, in the lowest arrangement found, stress-free: the share changes", "rutile TiO₂ with 1 M for Ti and 1 interstitial M in 8 formula units, in the lowest arrangement found, stress-free: M changes"], "method": "Plane-wave PAW DFT in VASP 6.6.1 (a patched build, r10 and r13), at 0 K and without spin, in a neutral periodic cell, Ti₇Mg₂O₁₆. It has a cutoff of 600 eV, mostly the GW potentials, a correction for Pulay stress, and 16 k-points, moved a quarter of a step off Γ. The learned potential PET-MAD relaxed all 3 distinct arrangements of the added and missing atoms. It then searched for distortions from 40 shaken starts, and PBEsol relaxed its lowest 3 minima and went on from the lowest. Each functional relaxed the atoms and the lattice itself, and went on downhill wherever a vibration at Γ was unstable, alone or with a strain, whose stiffness was taken from the learned potential. So only distortions with this cell's period were tried. PBEsol had put 2 other forms of the rutile cell, with up to 8.4% less volume, within 24 meV per formula unit of its own, so r²SCAN+rVV10 and the LDA then relaxed them too. Since the functionals then had different forms of the rutile cell, PBEsol relaxed another functional's form too. That gave no minimum of this phase over 0.5 meV per formula unit below the one that each functional already had, which may be such a form itself. Each functional's values are for the lowest minimum of this phase that it reached, to within 0.5 meV per formula unit, and any force constants that it takes from PBEsol are for PBEsol's own relaxation of that form or of its start. Force constants are by central differences: along all 72 directions in PBEsol, and along the soft and polar ones (17 in r²SCAN+rVV10 and 21 in the LDA) in the others, with PBEsol's between the rest. Optical permittivities and Born charges are by perturbation theory, which VASP doesn't have for meta-GGAs. So each permittivity that is labelled r²SCAN+rVV10 has that functional's structure and forces, but PBEsol's optical part and Born charges on that structure. For fields of 1 MV/cm, the atoms are relaxed at fixed strain under the field's forces on their zero-field Born charges, with the symmetry that the field leaves. Gaps are on a finer mesh through Γ. A hybrid's is for the r²SCAN+rVV10 structure, as PBEsol's gap there plus the hybrid's change from it on a coarse mesh. The dielectric-dependent hybrid is PBE0 with its share of exact exchange set to 1 over PBEsol's mean optical permittivity there.", "definitions": "Permittivities are relative and at fixed strain, for one domain with classical ions at 0 K, and have no part from moving walls, hopping defects or carriers. a, b and c are the conventional axes of the ideal rutile structure, as this cell deforms them. Where it shears them, values along a, b and c are along the three perpendicular directions that lie nearest to them. A mean is a third of the trace. A numerical range is for every force constant being 0.1 eV/Å² stiffer or softer, and a permittivity is given as over a value where a direction that carries a dipole is too flat to resolve. The permittivity between two fields is the change in electric displacement over the change in field, each applied to the relaxed cell. An axis's soft mode is the lowest transverse vibration that gives at least a tenth of the ions' permittivity along it, or else the one that gives most. Where several give about a tenth, a slight change in the forces can change which that is. A negative frequency is an imaginary one. A polar distortion is one that allows a polarisation which the ions on their ideal sites wouldn't, and may be only a dopant's off-centring. Shifts are from the nearest ideal sites, less the anions' mean shift. Their polarisation has no part from the electrons, and includes that of the atoms that move around a dopant or vacancy, which isn't ferroelectricity. Space groups hold within 0.012 Å, and coordinations are Hoppe's effective ones. A cell's framework is the bonds of the cations on Ti's sites, up to 1.3 times each one's mean length. The cell counts as its phase while it keeps most of the ideal framework's bonds, gains few others, and keeps roughly its shape, so it may be tilted, distorted, or rebuilt around a dopant.", "known_errors": ["Against measurements, where the first method is judged by marks that were set beforehand. In these checks alone, a cell with any polar distortion counts as having a 1/ε of 0, since none of the measured crystals is ferroelectric.", "1/ε of rutile, anatase, SnO₂ and GeO₂ at room temperature, in r²SCAN+rVV10, PBEsol and the LDA: 7 values are off by a mean 27%, 31% and 21%, or with signs −23%, −31% and −19% (mark 20%). That misses.", "1/ε of rutile, titanates and BaZrO₃ under 50 K, in r²SCAN+rVV10, PBEsol and the LDA: 6 values are off by a mean 32%, 49% and 31%, or with signs −27%, −49% and −2.7% (mark 20%). That misses.", "1/ε between undoped oxides or their axes, in r²SCAN+rVV10, PBEsol and the LDA: 20 changes are off by 23%, 24% and 26% of their mean size (mark 50%); the sign is right in 20, 20 and 20 of 20 (mark 80%). That passes. Scored again afterwards, with each polar cell's own permittivity: 20 changes are off by 24%, 26% and 26% of their mean size; the sign is right in 20, 19 and 20 of 20.", "1/ε with doping or alloying, in rutile, perovskites and MgO, where Al in rutile has only a sign, in r²SCAN+rVV10, PBEsol and the LDA: 7 changes are off by 132%, 122% and 136% of their mean size (mark 50%); the sign is right in 8, 5 and 7 of 10 (mark 80%). That misses. Scored again afterwards, with each polar cell's own permittivity: 7 changes are off by 62%, 72% and 63% of their mean size; the sign is right in 8, 6 and 7 of 10.", "SrTiO₃'s permittivity between ±1 MV/cm at room temperature, from a fit that is probably extrapolated, and which of two directions in rutile a field lowers more, in r²SCAN+rVV10, PBEsol and the LDA: 1 value is off by 39%, 54% and 17%, or with signs 39%, 54% and 17% (mark 30%); the sign is right in 1, 1 and 1 of 1 (mark 100%). That misses.", "Undoped oxides' soft modes at room temperature, in r²SCAN+rVV10, PBEsol and the LDA: 11 values are off by a mean 17%, 27% and 15%, or with signs −14%, −27% and −9% (mark 15%). That misses.", "Undoped oxides' lattice constants at room temperature, in r²SCAN+rVV10, PBEsol and the LDA: 12 values are off by a mean 0.2%, 0.3% and 1.2%, or with signs −0.2%, −0.3% and −1.2% (mark 0.5%). That passes.", "Undoped oxides' optical permittivity, which for the first method is PBEsol's on its structure, in r²SCAN+rVV10, PBEsol and the LDA: 7 values are off by a mean 15%, 16% and 15%, or with signs 15%, 16% and 15% (mark 10%). That misses.", "Undoped oxides' gaps, mostly optical ones, in HSE06, the dielectric-dependent hybrid, r²SCAN+rVV10, PBEsol and the LDA: 18 values are off by a mean 8%, 6%, 29%, 42% and 40%, or with signs −2.6%, 3.0%, −29%, −42% and −40% (mark 10%); 11 changes are off by 38%, 20%, 38%, 48% and 43% of their mean size (mark 50%); the sign is right in 10, 11, 10, 9 and 10 of 11 (mark 80%). That passes.", "Undoped rutile TiO₂ is much too soft here. Its permittivity in r²SCAN+rVV10 is about 270 along a and 440 along c, against a measured 90 and 167 at room temperature, and 115 and 251 at 4 K (Samara and Peercy). So it probably turns polar too readily with strain or dopants. In PBEsol even the stress-free crystal distorts, by its vibration at (½, ½, ¼), which the real one doesn't.", "A ferroelectric cell's permittivity is that of one frozen domain. So a dopant or strain that makes it more polar can lower it here, and yet raise it at room temperature, by bringing the Curie point nearer. No such permittivity has a check against measurements.", "A finer k-mesh moved a soft mode's force constant by up to 0.1 eV/Å² in rutile, anatase and SrTiO₃, which is about 3% of a permittivity of 100, and 30% of one of 1,000. Equivalent axes can differ by as much. Four cases were repeated whole on finer meshes, which moved their gaps by under 1%.", "In the first 63 repeats in Quantum ESPRESSO, with other potentials, PBEsol's 1/ε differed by a median 3%. Soft crystals differed more: KTaO₃'s permittivity was about 330 here and 2,500 there, and BaO's 109 and 75.", "A doped cell is one arrangement, and not an average over them. So the arrangement, and the cell's shape, can decide the sign of a change, and of a trend with the share.", "The learned potential slightly favours polar forms. Of the first 135 cells that were searched again from another seed, two ended lower, by 1 and 4 meV per formula unit. "], "doubts": ["Some of these results are doubtful; see the notes after them."], "static_permittivity_along_a_b_c": {"r²SCAN+rVV10": [124, 77.4, 90.5], "PBEsol": [30.3, 29.5, 54.3], "LDA": [89.8, 58.7, 92.4]}, "mean_static_permittivity": {"r²SCAN+rVV10": 97.3, "PBEsol": 38.0, "LDA": 80.3}, "principal_static_permittivities": {"r²SCAN+rVV10": [49.2, 90.5, 152], "PBEsol": [12.7, 46.7, 54.7], "LDA": [52.9, 92.4, 95.6]}, "optical_permittivity_along_a_b_c": {"PBEsol on the r²SCAN+rVV10 structure": [6.17, 6.01, 7.0], "PBEsol": [5.02, 5.17, 6.11], "LDA": [6.3, 6.14, 7.08]}, "along each form's most polarisable axis (a in r²SCAN+rVV10 and the LDA, by r²SCAN+rVV10's values; c in PBEsol)": {"static_permittivity's_numerical_range": {"r²SCAN+rVV10": [114, 136], "PBEsol": [53.2, 55.5], "LDA": [86.1, 94.0]}, "permittivity_between_fields_of_±1_MV_per_cm": {"r²SCAN+rVV10": 119, "PBEsol": 54.0, "LDA": 101}, "polarisation_gained_in_each_field_uC_per_cm2": {"r²SCAN+rVV10": [12.86, 8.02], "PBEsol": [4.82, 4.56], "LDA": [10.59, 7.07]}, "energy_stored_in_each_field_J_per_cm3": {"r²SCAN+rVV10": [6.04, 3.7], "PBEsol": [2.41, 2.23], "LDA": [5.85, 3.41]}}, "soft_mode_along_a_b_c_per_cm": {"r²SCAN+rVV10": [73, 73, 45], "PBEsol": [166, 166, 143], "LDA": [87, 176, 51]}, "its_share_of_the_ions'_permittivity": {"r²SCAN+rVV10": [0.57, 0.35, 0.13], "PBEsol": [0.2, 0.15, 0.34], "LDA": [0.29, 0.14, 0.15]}, "the_cell's_lowest_and_highest_optical_vibration_per_cm": {"PBEsol": [102, 833]}, "gap_eV": {"r²SCAN+rVV10": 2.72, "PBEsol": 2.71, "LDA": 2.3, "HSE06": 3.93, "dielectric-dependent hybrid": 3.78}, "dielectric-dependent_hybrid's_share_of_exact_exchange": 0.156, "space_group": {"r²SCAN+rVV10": "Cm, whose arrangement is itself polar", "PBEsol": "P1, whose arrangement is itself polar", "LDA": "Cm, whose arrangement is itself polar"}, "a_b_c_A": {"r²SCAN+rVV10": [4.777, 4.615, 2.942], "PBEsol": [5.073, 4.967, 2.871], "LDA": [4.735, 4.568, 2.916]}, "angles_deg": {"r²SCAN+rVV10": [90.0, 90.0, 90.0], "PBEsol": [89.7, 89.9, 98.8], "LDA": [90.0, 90.0, 89.9]}, "volume_per_formula_unit_A3": {"r²SCAN+rVV10": 32.43, "PBEsol": 35.74, "LDA": 31.53}, "mean_polar_shift_of_Ti_along_a_b_c_A": {"r²SCAN+rVV10": [-0.018, -0.131, 0.0], "PBEsol": [-0.066, 0.064, -0.021], "LDA": [-0.029, -0.118, 0.0]}, "polarisation_of_the_ions'_shifts_by_formal_charges_uC_per_cm2": {"r²SCAN+rVV10": 18.5, "PBEsol": 9.9, "LDA": 17.1}, "what_explains_them_in_r²SCAN+rVV10": {"by_element": {"Ti": {"mean_bond_A": 1.942, "shortest_bond_A": 1.81, "coordination": 5.4, "largest_shift_A": 0.29, "mean_PBEsol_born_charge_along_a_b_c_e": [5.71, 5.38, 6.63]}, "Mg": {"mean_bond_A": 2.014, "shortest_bond_A": 1.903, "coordination": 5.6, "largest_shift_A": 0.3, "mean_PBEsol_born_charge_along_a_b_c_e": [2.16, 2.03, 2.44]}, "O": {"largest_shift_A": 0.21, "mean_PBEsol_born_charge_along_a_b_c_e": [-2.77, -2.61, -3.2]}}, "framework's_bonds": {"ideal": 48, "lost": 0, "new": 0}, "valence_edge": {"over_the_mean_potential_at_the_oxygen_cores_eV": 122.35, "elements'_shares": {"O": 0.97}}, "conduction_edge": {"over_the_mean_potential_at_the_oxygen_cores_eV": 125.07, "elements'_shares": {"Ti": 0.96}}}, "changes": {"from": "rutile TiO₂, stress-free", "1000 over the mean static permittivity": {"r²SCAN+rVV10": 7.2, "PBEsol": 24.2, "LDA": 8.4, "methods_agree_on_the_sign": "yes"}, "the permittivity between fields of ±1 MV/cm along the most polarisable axis": {"r²SCAN+rVV10": -185.0, "PBEsol": -361.0, "LDA": -171.0, "methods_agree_on_the_sign": "yes"}, "the gap, in eV": {"r²SCAN+rVV10": 0.51, "PBEsol": 0.84, "LDA": 0.46, "HSE06": 0.53, "dielectric-dependent hybrid": 0.78, "methods_agree_on_the_sign": "yes"}}, "r²SCAN+rVV10_structure": {"cell_A": [[4.775, 4.614, 0.0], [4.778, -4.617, 0.0], [-4.777, 0.002, -5.884]], "fractional_positions": {"Ti": "0.3517 0.8770 0.7364; 0.8653 0.3906 0.7636; 0.2500 0.2541 0.4962; 0.6100 0.1634 0.2500; 0.0038 0.0078 0.0038; 0.7337 0.7597 0.5152; 0.4685 0.4945 0.9848", "Mg": "0.1667 0.5985 0.2500; 0.8784 0.8606 0.2500", "O": "0.3935 0.1766 0.7488; 0.3572 0.5672 0.7457; 0.0553 0.7741 0.4982; 0.4688 0.7441 0.5282; 0.1224 0.3089 0.2500; 0.1544 0.9320 0.2500; 0.1906 0.4659 0.9718; 0.8616 0.0715 0.7543; 0.8947 0.6778 0.7512; 0.5589 0.2681 0.5035; 0.9386 0.2129 0.4783; 0.6304 0.4343 0.2500; 0.3054 0.0146 0.9965; 0.7103 0.9846 0.0217; 0.5979 0.8105 0.2500; 0.8071 0.5260 0.0018"}}, "notes_on_the_results": {"doubts": ["The rutile cell ends in another form in PBEsol than in r²SCAN+rVV10 and the LDA, so their values are for different structures, in which some distances differ by about 1.0 Å or more, even at one volume.", "The functionals end in different forms of the rutile cell, whose framework's bonds number 48 in r²SCAN+rVV10, 44 in PBEsol and 48 in the LDA.", "The functionals differ more than twofold on the static permittivity along each form's most polarisable axis (a in r²SCAN+rVV10 and the LDA, by r²SCAN+rVV10's values; c in PBEsol).", "The functionals end in different space groups, which adds to their differences.", "In r²SCAN+rVV10 and the LDA the cell is polar, so its permittivity may be a frozen ferroelectric's, and far from that at room temperature."]}, "run_times": ["a search with the learned potential PET-MAD, 2 runs (25 atoms): 134 to 135 s each on 16 vCPUs (AMD EPYC).", "PBEsol relaxation in VASP, 9 runs (25 atoms): 119 to 593 s each on 16 vCPUs (AMD EPYC, Intel Xeon).", "PBEsol forces on displaced atoms in VASP, 30 runs (25 atoms): 655 to 1,521 s each on 16 vCPUs (AMD EPYC, Intel Xeon).", "r²SCAN+rVV10 relaxation in VASP, 8 runs (25 atoms): 900 to 1,761 s each on 16 vCPUs (AMD EPYC, Intel Xeon).", "PBEsol permittivity and Born charges by perturbation theory in VASP, 4 runs (25 atoms): 508 to 1,215 s each on 16 vCPUs (AMD EPYC).", "r²SCAN+rVV10 forces on displaced atoms in VASP, 17 runs (25 atoms): 429 to 1,151 s each on 16 vCPUs (AMD EPYC, Intel Xeon).", "LDA relaxation in VASP, 5 runs (25 atoms): 282 to 813 s each on 16 vCPUs (AMD EPYC).", "LDA forces on displaced atoms in VASP, 11 runs (25 atoms): 121 to 856 s each on 16 vCPUs (AMD EPYC, Intel Xeon).", "r²SCAN+rVV10 relaxation under constant forces in VASP, 4 runs (25 atoms): 941 to 1,540 s each on 16 vCPUs (AMD EPYC).", "r²SCAN+rVV10 levels on a fine mesh in VASP (25 atoms): 552 s on 16 vCPUs (AMD EPYC).", "PBEsol relaxation under constant forces in VASP, 2 runs (25 atoms): 338 to 357 s each on 16 vCPUs (AMD EPYC).", "PBEsol levels on a fine mesh in VASP, 4 runs (25 atoms): 179 to 400 s each on 16 vCPUs (AMD EPYC, Intel Xeon).", "LDA permittivity and Born charges by perturbation theory in VASP (25 atoms): 980 s on 16 vCPUs (Intel Xeon).", "LDA relaxation under constant forces in VASP, 2 runs (25 atoms): 407 to 442 s each on 16 vCPUs (AMD EPYC).", "LDA levels on a fine mesh in VASP (25 atoms): 153 s on 16 vCPUs (Intel Xeon).", "HSE06 single point in VASP, 3 runs (25 atoms): 443 to 1,600 s each on 32 vCPUs (AMD EPYC, Intel Xeon).", "dielectric-dependent hybrid single point in VASP (25 atoms): 441 s on 32 vCPUs (AMD EPYC)."]}